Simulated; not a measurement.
{"formula": "Sr5MgGa2", "space_group": "I4/mcm", "property": "magnetic ground state among collinear orders", "method": {"name": "r²SCAN", "program": "dft", "known_error": "On metals with no moment on V to Ni or in an f shell in our tests, it told rightly whether a magnet has a net moment or is an antiferromagnet in 4 of 7, gave moments to 7 of 18 that have no magnetic order, and made weak magnets' moments several times too large. Its competing phases and elements may have used any of our builds. Put on one zero, their energies agreed within 0.13 meV per atom in nine of ten, but about one magnetic run in fifty ended in another state."}, "notes": ["The moments are spins alone, and a site's is that within a sphere whose radius is about 0.4 of its atom's shortest bond.", "The polarisation is averaged over about 0.1 eV."], "caution": "Some of these results are doubtful; see the notes after them.", "structure": {"cell": {"a": 8.526, "c": 16.963}, "sites": [["Sr", "4c", 0, 0, 0], ["Sr", "16l", 0.1734, 0.6734, 0.1368], ["Mg", "4a", 0, 0, 0.25], ["Ga", "8h", 0.3955, 0.8955, 0]], "relaxed_in": "r²SCAN", "starting_structure": "a calculated one from the Alexandria database"}, "values": {"magnetic_order": "ferromagnetic", "kind_of_order_is_decided_in_this_method": false, "net_moment_μB_per_formula_unit": 0.05, "magnetisation_T": 0.002, "site_moments_μB": {"Mg": 0.12}, "spin_polarisation_at_fermi_level_percent": 1, "list_of_orders": [{"order": "parallel spins", "energy_meV_per_magnetic_atom": 0}, {"order": "no moments", "energy_meV_per_magnetic_atom": 13.9}]}, "ground_state": {"method": "r²SCAN", "program": "dft", "energy_above_hull_meV_per_atom": 18}, "notes_on_the_results": {"notes": ["By their coarse meshes of k-points, the list's energies can be several meV off.", "The magnetic order is undecided, since a rougher run with opposed spins, which are slight within the atomic spheres, ended near or below parallel spins and wasn't followed up. The values are for the lowest of the other states. DFT often gives a metal weak moments that the real one lacks, so this one's may not be real.", "This is the lowest state, but for one that is told of below, found from eight collinear starts. The list's distances and energies, per Mg, are from rougher runs with fewer k-points, on the structure relaxed from parallel spins. With the two compared states relaxed and with the full k-points, the best other state lies 10.7 meV per Mg higher. One rougher run, whose opposed spins are slight within the atomic spheres, ended 7.5 meV per Mg below parallel spins, and isn't counted among the other states. So parallel spins may lead by less or not at all."]}}